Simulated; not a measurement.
{"formula": "Os2Si3", "space_group": "Pbcn", "property": "relaxed structure and ground state", "method": {"name": "PBE+D3", "program": "dft", "in_general": "The crystal is relaxed with density functional theory in a plane-wave PAW code, using PBE+D3, with spin. That is PBE, a GGA functional, with the D3(BJ) correction for dispersion forces. DFT starts from a learned potential's guess (PET-MAD or PET-OMat) where that lies near the starting structure, and from the starting structure too where the guess goes far. A few collinear magnetic orders are tried wherever a moment survives, and the relaxation keeps the starting symmetry unless such an order lowers it. All this is at 0 K, for perfectly ordered crystals, without zero-point energy, spin–orbit coupling or a Hubbard U."}, "values": {"volume_Å3_per_atom": 13.88, "density_g_per_cm3": 11.12, "formation_energy_eV_per_atom": -0.51, "band_gap_eV": 0.85, "least_direct_gap_eV": 0.85, "magnetic_order": "none"}, "structure": {"cell": {"a": 11.121, "b": 8.962, "c": 5.571}, "sites": [["Os", "4c", 0, 0.0387, 0.25], ["Os", "4c", 0, 0.5758, 0.25], ["Os", "8d", 0.2455, 0.1867, 0.2363], ["Si", "8d", 0.0735, 0.2055, 0.9432], ["Si", "8d", 0.1298, 0.3918, 0.3936], ["Si", "8d", 0.1819, 0.0631, 0.5899]], "relaxed_in": "PBE+D3", "starting_structure": "a calculated one from the Materials Project", "before_relaxation": {"space_group": "Pbcn", "cell": {"a": 11.195, "b": 8.966, "c": 5.598}, "sites": [["Os", "4c", 0, 0.0371, 0.25], ["Os", "4c", 0, 0.577, 0.25], ["Os", "8d", 0.2448, 0.1872, 0.2374], ["Si", "8d", 0.0745, 0.2043, 0.9418], ["Si", "8d", 0.1312, 0.3951, 0.397], ["Si", "8d", 0.1809, 0.0633, 0.5894]]}}, "notes_on_the_results": {"notes": ["Relaxed Os₂Si₃: space group Pbcn, 40 atoms in the primitive cell, 13.88 Å³ per atom, 11.12 g/cm³", "Neighbours: Os1 has 8 Si at 2.39 to 2.78 Å and 4 Os (2 at 2.87 and 2 at 3.04 Å). Os2 has 6 Si (2 at 2.33, 2 at 2.38 and 2 at 2.47 Å) and 4 Os (2 at 3.00 and 2 at 3.10 Å). Os3 has 7 Si at 2.37 to 2.52 Å and 4 Os (1 at 3.00, 2 at 3.01 and 1 at 3.04 Å). Si1 has 5 Os at 2.38 to 2.57 Å and 3 Si (1 at 2.64, 1 at 2.70 and 1 at 2.81 Å). Si2 has 4 Os at 2.33 to 2.47 Å and 2 Si at 2.72 and 2.82 Å. Si3 has 5 Os at 2.37 to 2.78 Å and 4 Si at 2.64 to 2.82 Å.", "Formation energy: −0.510 eV per atom, from hcp Os (space group P6_3/mmc) and Si (space group Fd-3m).", "Magnetism: no moments survive from a start with parallel spins.", "Band gap (PBE+D3): 0.85 eV, direct, at Γ."]}, "run_times": {"this_calculation": ["The learned potential PET-MAD, first guess at the structure, which DFT may not use (40 atoms): 28 s on 4 vCPUs (AMD EPYC).", "PBE+D3 single point (40 atoms, 16 k-points, spin-polarised): 1.7 min on 4 vCPUs (Intel Xeon).", "PBE+D3 single point, 2 runs (40 atoms): 12 s (90 k-points) and 14 s (96 k-points) on 16 vCPUs (AMD EPYC).", "PBE+D3 relaxation (40 atoms, 32 k-points, 6 steps): 16 s on 16 vCPUs (AMD EPYC).", "PBE+D3 single point with band energies, 3 runs (40 atoms, 54 k-points): from 9 s (bands at 9 k-points) to 54 s (bands at 69 k-points) on 16 vCPUs, summing to 80 s.", "s-dftd3, D3 dispersion energies at several volumes (40 atoms): 2 s on 4 vCPUs (AMD EPYC).", "Together these used 41 vCPU-minutes."]}}